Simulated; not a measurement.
{"series": "Ions by the loss of Me from TiCpₙMe, in the gas", "what_changes": "the number of Cp ligands, n", "about": "These values are gathered from the members' own records, and the series may have further members that aren't given here. A pair of members is compared in the methods that have both. The methods disagree on it if two put it in opposite orders, each by more than any stated margin, and it's otherwise too close to tell if one is within that margin. Signs are counted likewise. A percentage is null where the mean size is within the margin. Agreement between methods doesn't show that they're right.", "quantities": [{"quantity": "the threshold at 0 K of dissociative attachment, with the electron on what is lost, in eV", "methods_and_checks": ["A threshold is the least energy that an electron has to bring for the parts at rest, with no barrier or resonance calculated, and a negative one means that the step gives out energy. Single points in PySCF, in a triple-zeta basis with diffuse functions (quadruple zeta for CCSD(T)), on ωB97X-D3(BJ) structures, with a shared spin–orbit shift and, unless the value is vertical, zero-point energy. A member may never have been made. Each ion has the lowest form that any start reached. Other isomers weren't searched for, and may lie lower. Thresholds of attachment aren't checked against measurements."], "members": [{"member": "e⁻ + TiMe → Ti + CH3⁻", "note": "The methods disagree on the spin of Ti: the quintet is lower in r²SCAN-D4, by up to 0.37 eV. The relaxed Ti is taken as the triplet in every method.", "ωB97M-V": 2.06, "PBE0-D3(BJ)": 2.56, "r²SCAN-D4": 2.91, "B2GP-PLYP-D3(BJ)": 2.04, "CCSD(T)": 1.94}, {"member": "e⁻ + TiCpMe → TiCp + CH3⁻", "note": "The doublet of TiCp lies too close to its quartet to be sure of its spin.", "ωB97M-V": 3.0, "PBE0-D3(BJ)": 2.98, "r²SCAN-D4": 2.94, "B2GP-PLYP-D3(BJ)": 3.0, "CCSD(T)": 3.0}, {"member": "e⁻ + TiCp2Me → TiCp2 + CH3⁻", "ωB97M-V": 2.03, "PBE0-D3(BJ)": 2.13, "r²SCAN-D4": 2.19, "B2GP-PLYP-D3(BJ)": 2.22}], "agreement": {"margin": 0.05, "all methods": {"on_each_member's_sign": {"agree": 3, "disagree": 0}, "on_each_pair's_order": {"agree": 1, "disagree": 1, "too_close_to_tell": 1}}, "PBE0-D3(BJ) against ωB97M-V": {"on_each_member's_sign": {"agree": 3, "disagree": 0}, "on_each_pair's_order": {"agree": 2, "disagree": 0, "too_close_to_tell": 1}, "mean_difference": 0.193, "mean_absolute_difference_as_percent_of_the_mean_size": 8.7, "mean_absolute_difference_in_changes_between_members_as_percent_of_their_mean_size": 53.6}, "r²SCAN-D4 against ωB97M-V": {"on_each_member's_sign": {"agree": 3, "disagree": 0}, "on_each_pair's_order": {"agree": 1, "disagree": 0, "too_close_to_tell": 2}, "mean_difference": 0.317, "mean_absolute_difference_as_percent_of_the_mean_size": 15.1, "mean_absolute_difference_in_changes_between_members_as_percent_of_their_mean_size": 93.8}, "B2GP-PLYP-D3(BJ) against ωB97M-V": {"on_each_member's_sign": {"agree": 3, "disagree": 0}, "on_each_pair's_order": {"agree": 2, "disagree": 0, "too_close_to_tell": 1}, "mean_difference": 0.0567, "mean_absolute_difference_as_percent_of_the_mean_size": 3.0, "mean_absolute_difference_in_changes_between_members_as_percent_of_their_mean_size": 21.6}, "CCSD(T) against ωB97M-V": {"on_each_member's_sign": {"agree": 2, "disagree": 0}, "on_each_pair's_order": {"agree": 1, "disagree": 0}, "mean_difference": -0.06, "mean_absolute_difference_as_percent_of_the_mean_size": 2.4, "mean_absolute_difference_in_changes_between_members_as_percent_of_their_mean_size": 12.8}}}, {"quantity": "the threshold at 0 K of dissociative ionisation, in eV", "methods_and_checks": ["A threshold is the least energy that an electron has to bring for the parts at rest, with no barrier or resonance calculated, and a negative one means that the step gives out energy. Single points in PySCF, in a triple-zeta basis with diffuse functions (quadruple zeta for CCSD(T)), on ωB97X-D3(BJ) structures, with a shared spin–orbit shift and, unless the value is vertical, zero-point energy. A member may never have been made. Each ion has the lowest form that any start reached. Other isomers weren't searched for, and may lie lower. The check that follows covers only the members that are marked as within it. On 16 measured thresholds of dissociative ionisation (of halomethanes, three hydrides and three carbonyls), ωB97M-V is off by a mean of 0.25 eV (2.1%), which passes the limit of 3% that was set beforehand, as do its trends."], "members": [{"member": "e⁻ + TiMe → Ti⁺ + CH3 + 2 e⁻", "note": "ωB97M-V is 0.37 eV from CCSD(T) for this value, so the main value is unsure.", "ωB97M-V": 8.71, "PBE0-D3(BJ)": 8.9, "r²SCAN-D4": 8.89, "B2GP-PLYP-D3(BJ)": 8.81, "CCSD(T)": 9.08}, {"member": "e⁻ + TiCpMe → TiCp⁺ + CH3 + 2 e⁻", "ωB97M-V": 8.46, "PBE0-D3(BJ)": 8.41, "r²SCAN-D4": 8.34, "B2GP-PLYP-D3(BJ)": 8.47, "CCSD(T)": 8.63}, {"member": "e⁻ + TiCp2Me → TiCp2⁺ + CH3 + 2 e⁻", "ωB97M-V": 7.92, "PBE0-D3(BJ)": 7.8, "r²SCAN-D4": 7.79, "B2GP-PLYP-D3(BJ)": 7.85}], "agreement": {"margin": 0.05, "all methods": {"on_each_member's_sign": {"agree": 3, "disagree": 0}, "on_each_pair's_order": {"agree": 3, "disagree": 0}}, "PBE0-D3(BJ) against ωB97M-V": {"on_each_member's_sign": {"agree": 3, "disagree": 0}, "on_each_pair's_order": {"agree": 3, "disagree": 0}, "mean_difference": 0.00667, "mean_absolute_difference_as_percent_of_the_mean_size": 1.4, "mean_absolute_difference_in_changes_between_members_as_percent_of_their_mean_size": 39.2}, "r²SCAN-D4 against ωB97M-V": {"on_each_member's_sign": {"agree": 3, "disagree": 0}, "on_each_pair's_order": {"agree": 3, "disagree": 0}, "mean_difference": -0.0233, "mean_absolute_difference_as_percent_of_the_mean_size": 1.7, "mean_absolute_difference_in_changes_between_members_as_percent_of_their_mean_size": 39.2}, "B2GP-PLYP-D3(BJ) against ωB97M-V": {"on_each_member's_sign": {"agree": 3, "disagree": 0}, "on_each_pair's_order": {"agree": 3, "disagree": 0}, "mean_difference": 0.0133, "mean_absolute_difference_as_percent_of_the_mean_size": 0.7, "mean_absolute_difference_in_changes_between_members_as_percent_of_their_mean_size": 21.5}, "CCSD(T) against ωB97M-V": {"on_each_member's_sign": {"agree": 2, "disagree": 0}, "on_each_pair's_order": {"agree": 1, "disagree": 0}, "mean_difference": 0.27, "mean_absolute_difference_as_percent_of_the_mean_size": 3.1, "mean_absolute_difference_in_changes_between_members_as_percent_of_their_mean_size": 80.0}}}, {"quantity": "the threshold at 0 K of dissociative attachment, with the electron on what remains, in eV", "methods_and_checks": ["A threshold is the least energy that an electron has to bring for the parts at rest, with no barrier or resonance calculated, and a negative one means that the step gives out energy. Single points in PySCF, in a triple-zeta basis with diffuse functions (quadruple zeta for CCSD(T)), on ωB97X-D3(BJ) structures, with a shared spin–orbit shift and, unless the value is vertical, zero-point energy. A member may never have been made. Each ion has the lowest form that any start reached. Other isomers weren't searched for, and may lie lower. Thresholds of attachment aren't checked against measurements."], "members": [{"member": "e⁻ + TiMe → Ti⁻ + CH3", "ωB97M-V": 2.05, "PBE0-D3(BJ)": 2.1, "r²SCAN-D4": 1.95, "B2GP-PLYP-D3(BJ)": 2.11, "CCSD(T)": 2.09}, {"member": "e⁻ + TiCpMe → TiCp⁻ + CH3", "note": "The methods disagree on the spin of TiCp⁻: the quintet is lower in PBE0-D3(BJ) and r²SCAN-D4, by up to 0.15 eV. The relaxed TiCp⁻ is taken as the triplet in every method. In r²SCAN-D4, TiCp⁻ slid away from the electronic state that it started in.", "ωB97M-V": 2.51, "PBE0-D3(BJ)": 2.57, "r²SCAN-D4": 2.42, "B2GP-PLYP-D3(BJ)": 2.51, "CCSD(T)": 2.46}], "agreement": {"margin": 0.05, "all methods": {"on_each_member's_sign": {"agree": 2, "disagree": 0}, "on_each_pair's_order": {"agree": 1, "disagree": 0}}, "PBE0-D3(BJ) against ωB97M-V": {"on_each_member's_sign": {"agree": 2, "disagree": 0}, "on_each_pair's_order": {"agree": 1, "disagree": 0}, "mean_difference": 0.055, "mean_absolute_difference_as_percent_of_the_mean_size": 2.4, "mean_absolute_difference_in_changes_between_members_as_percent_of_their_mean_size": 2.2}, "r²SCAN-D4 against ωB97M-V": {"on_each_member's_sign": {"agree": 2, "disagree": 0}, "on_each_pair's_order": {"agree": 1, "disagree": 0}, "mean_difference": -0.095, "mean_absolute_difference_as_percent_of_the_mean_size": 4.2, "mean_absolute_difference_in_changes_between_members_as_percent_of_their_mean_size": 2.2}, "B2GP-PLYP-D3(BJ) against ωB97M-V": {"on_each_member's_sign": {"agree": 2, "disagree": 0}, "on_each_pair's_order": {"agree": 1, "disagree": 0}, "mean_difference": 0.03, "mean_absolute_difference_as_percent_of_the_mean_size": 1.3, "mean_absolute_difference_in_changes_between_members_as_percent_of_their_mean_size": 13.0}, "CCSD(T) against ωB97M-V": {"on_each_member's_sign": {"agree": 2, "disagree": 0}, "on_each_pair's_order": {"agree": 1, "disagree": 0}, "mean_difference": -0.005, "mean_absolute_difference_as_percent_of_the_mean_size": 2.0, "mean_absolute_difference_in_changes_between_members_as_percent_of_their_mean_size": 19.6}}}]}